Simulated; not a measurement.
{"film": "amorphous InGaZnO₄", "defect": "an oxygen vacancy", "series": "Oxygen vacancies in amorphous InGaZnO₄, from site to site", "method": "Plane-wave PAW DFT in our DFT code, at the one k-point (¼, ¼, ¼) and at the film's own fixed lattice. r²SCAN found the structures, with the middle of a smooth cutoff at 330 eV in the searches and then at 540 eV. HSE06, DD-PBE0 and HISS are single points at those structures, at 510 eV. DD-PBE0 has 1/ε∞ = 0.276 of exact exchange, by the film's calculated ε∞, and HISS is a double range-separated hybrid. An even number of electrons was relaxed without spin, and then tested for a lower magnetic state in r²SCAN, but in the hybrids only at saddles with a narrow gap. \"HSE06, relaxed\" is no single point, but has each structure converged again in HSE06. At each charge DFT relaxed starting structures about the site, and for a full shell that stayed there a learned potential proposed more. The lowest form at the site was taken, which needn't be the lowest in the cell. Where hops were searched, it then settled, step by step, into any lower minimum that it reaches with its electrons kept, either over less than 0.2 eV or, if that minimum is no hop away, by a way no higher than its lowest hop. Values are for the settled form unless they say otherwise. A vacancy lies at that O site of the perfect film which is left over when all O are matched to those by the least movement, so it can move while trapped electrons stay on some of the same metals. An ionised one often settles at another site, and its main level then includes that move. Annealing, which wasn't done, would let an ionised one find lower sites and the glass close up further about it, and so raise its levels. A formation energy has the Fermi level at the conduction edge, counts O from ½O₂ and H from ½H₂ at rest, and has Kumagai and Oba's correction for a charge's images. A level (q/q′) is the Fermi level at which those charges tie. Levels are counted from the same method's conduction edge in the perfect cell, with its atoms at rest, so a negative one is in the gap and a positive one in the band. That edge is at Γ, from a 2×2×2 mesh. Electrons that spread over more than a quarter of the atoms are the band's, and give no value. Atoms' shares and charges, lengths and harmonic wavenumbers are r²SCAN's. A free energy adds the ideal gas and three modes for each atom that comes or goes, and no other change in the film's vibrations or edges. To see whether the glass itself had relaxed, each full shell's form was undone, with any missing O put back in the best of up to 25 holes. A form one hop away wasn't, and may include such a gain. It's the end of one of the lowest few hops, and others may end lower. In, Ga and Zn count as bonded to O within 2.65, 2.35 and 2.5 Å, and to H within 2.45, 2.2 and 2.25. A bond to O is broken or made if it passes that by 0.15 Å on both sides. Coordinates are in Å from the O, the vacant site, the H or the middle of two H.", "film's_making": "The film is modelled by 8 cubic, periodic and stoichiometric cells of 168 atoms, with no surface and no hydrogen of their own. A learned potential cooled each from a melt, at 10 K/ps from 1,900 to 700 K, at no pressure. r²SCAN relaxed the cells to zero pressure, though a cube keeps a shear stress of about 1 GPa, and aged them: it put a vacancy (neutral, and +2) or a proton at each O, or a hydride beside each metal atom, relaxed, undid that and relaxed again, and kept any form that was over 0.04 eV lower with no O–O or metal–metal bond. A wider search can still find lower ones. A sputtered or ALD film isn't made so, and its structure may differ.", "known_errors": "At 34 sites r²SCAN's search was repeated with twice the effort and another seed. Of their 60 forms, 49 kept their energy within 0.05 eV. Seven came out lower, by up to 0.4 eV (about 30% of r²SCAN's gap), and four higher, by up to 0.75. Forms in five compositions were relaxed again in cells eight times as large, in r²SCAN at the lower cutoff and with no new search. Some bare vacancies then gave their electrons to the band, and fell by 0.4 to 1.5 eV (30% of r²SCAN's gap or more), so the small cell can hold forms that a film wouldn't. They were all three neutral ones whose filled level lay within 0.3 eV of the conduction edge, three of 13 from there to 0.7, and seven of nine at +1 within 0.6, but none of 13 deeper forms. With electrons kept at the defect, 39 levels moved by 0.05 eV (root mean square; 4% of that gap), and 81 formation energies by 0.06, but 20 others, in which more than five atoms move over 0.5 Å, by 0.18 (15%). At the same structures, 16 r²SCAN levels differed in VASP by 0.04 eV, and 40 formation energies by 0.07 (root mean squares; 3 and 5% of the gap). From each method's conduction edge, 29 levels lay on average 0.57 eV higher in r²SCAN than in the RPA with G₀W₀'s edge, and 0.40 higher in HSE06 (19 and 14% of G₀W₀'s gap). DD-PBE0's and HISS's differed from the RPA's by 2 and 5% of it (root mean squares), though their gaps are 17% wider. Where the ionised vacancy barely stays at its site, how far it settles depends on the search. ", "lab_check": "We found no measured thermodynamic level or formation energy of this defect in an amorphous film, so those and their trends with composition are unchecked. In crystalline ZnO, each method makes the vacancy deep, with no stable +1 charge, as is observed. Its filled level's depth there was 32% (1.0 eV) less than its absorption peak's energy in HSE06, which misses our bar of 0.8 eV, and 9 to 11% less in DD-PBE0 and HISS. With no bar set, 53 neutral vacancies' filled levels in amorphous InGaZnO₄ were compared with the mean optical depths of states in two sorts of transistor, which were put down to vacancies only by comparison with DFT. On average HSE06's were 17 and 31% too shallow, DD-PBE0's 36 and 13% too deep, and HISS's within 15%. HSE06's gap of amorphous InGaZnO₄ is 21% under measured ones, and DD-PBE0's and HISS's are 8 to 9% over.", "cell": {"atoms": "In24 Ga24 Zn24 O96", "side_Å": 12.93, "film's_density_g/cm³": 5.84}, "site": "cell 2, site 83 (InGaZn2), an O that was chosen at random, apart from its cell's others", "that_O_in_the_perfect_film": {"its_metals_(and_how_many_O_each_has)": "Ga at 1.86 Å (4 O), In at 2.17 Å (6 O), Zn at 2.18 Å (5 O), Zn at 2.19 Å (4 O)", "Bader_charge_e": -1.3, "electron's_potential_energy_over_the_mean_at_O_eV": -0.04, "atoms_within_3.5_Å_xyz": "O 0.00 0.00 0.00; Ga -0.25 1.05 1.52; In 0.98 -1.88 0.48; Zn -1.41 1.30 -1.03; Zn 1.53 0.45 -1.50; O -1.08 2.48 0.68; O 2.71 -0.92 -0.40; O 1.78 2.18 -0.85; O -0.57 -2.15 1.95; O -2.67 -0.08 -1.38; O 1.38 1.41 2.32; O -0.41 1.35 -2.90; O -0.05 -3.08 -1.08; O 2.14 -1.34 2.28; O -1.15 0.88 3.12"}, "cell's_gap_eV": {"r²SCAN": 1.43, "HSE06": 2.58, "DD-PBE0": 3.53, "HISS": 3.49, "HSE06, relaxed": 2.64}, "calculated_static_permittivity_in_the_correction": 13.1, "charges": [{"charge": "+2", "starting_structures": "28, of which 4 went to another place or bonding", "film's_change": {"furthest_move": "Ga by 1.16 Å", "move_over_0.5_Å": "3 Ga, 9 O, 2 In and 2 Zn", "bonds_broken": "4 In–O, 2 Ga–O and 2 Zn–O", "bonds_made": "3 In–O, 5 Ga–O and 3 Zn–O"}, "atoms_within_3.5_Å_xyz": "Zn -1.48 1.36 -0.91; O 2.24 -0.67 -0.14; Zn 1.57 0.52 -1.67; O -0.26 0.75 -2.27; In 1.02 -2.11 0.61; O -2.55 -0.28 -0.87; O 1.32 1.21 2.19; O -1.17 2.51 0.76; O -0.61 -2.18 1.93; Ga -0.29 2.00 2.25; O 1.76 2.28 -0.94; O 0.00 -3.12 -1.03", "formation_energy_eV": {"r²SCAN": 3.16, "HSE06": 3.56, "DD-PBE0": 4.44, "HISS": 4.77, "HSE06, relaxed": 3.6}, "of_which_the_images'_correction_in_r²SCAN_eV": 0.31, "a_lower_form_one_hop_away": {"hop": "the vacancy moves", "barrier_in_r²SCAN_eV": 0.58, "formation_energy_eV": {"r²SCAN": 2.52, "HSE06": 2.94, "DD-PBE0": 3.81, "HISS": 4.15, "HSE06, relaxed": 3.0}}}, {"charge": "+1", "starting_structures": "4, of which 1 gave electrons to the conduction band", "trapped_electrons": {"of_the_highest_filled_level": "Ga with 3 O has 34% (and gains 0.51 e), In with 5 O has 4% (and gains 0.10 e)", "closest_of_those_metals": "Ga–In at 3.49 Å, against 3.34 in the perfect film"}, "film's_change": {"furthest_move": "O by 1.18 Å", "move_over_0.5_Å": "5 O, 1 Ga, 1 In and 2 Zn", "bonds_broken": "2 In–O, 2 Ga–O and 1 Zn–O", "bonds_made": "2 In–O, 2 Ga–O and 3 Zn–O"}, "trapped_electrons'_Kohn–Sham_level_eV": {"r²SCAN": -0.45, "HSE06": -0.94, "DD-PBE0": -1.79, "HISS": -1.47, "HSE06, relaxed": -1.01}, "formation_energy_eV": {"r²SCAN": 3.63, "HSE06": 3.84, "DD-PBE0": 4.32, "HISS": 4.67, "HSE06, relaxed": 3.89}, "of_which_the_images'_correction_in_r²SCAN_eV": 0.04}, {"charge": "0", "starting_structures": "35, of which 6 gave electrons to the conduction band", "trapped_electrons": {"of_the_highest_filled_level": "Ga with 3 O has 24% (and gains 0.70 e), In with 4 O has 16% (and gains 0.48 e)", "closest_of_those_metals": "Ga–In at 2.74 Å, against 3.34 in the perfect film"}, "film's_change": {"furthest_move": "Ga by 1.08 Å", "move_over_0.5_Å": "1 Ga, 1 Zn and 1 O", "bonds_broken": "1 In–O and 1 Ga–O", "bonds_made": "1 Ga–O and 2 Zn–O"}, "atoms_within_3.5_Å_xyz": "In 0.79 -1.43 0.49; Ga -0.27 0.90 1.47; Zn -1.47 1.39 -1.25; O -1.08 2.35 0.56; O -0.15 0.96 -2.64; O 2.65 -0.85 -0.46; Zn 1.73 0.78 -2.11; O 1.72 2.23 -0.86; O -2.60 -0.15 -1.37; O -0.05 -2.90 -0.99; O 1.34 1.50 2.33; O -0.45 -2.54 1.94; O 2.25 -1.27 2.22; O -1.19 1.09 3.10", "trapped_electrons'_Kohn–Sham_level_eV": {"r²SCAN": -1.09, "HSE06": -1.76, "DD-PBE0": -2.62, "HISS": -2.35, "HSE06, relaxed": -1.87}, "formation_energy_eV": {"r²SCAN": 3.59, "HSE06": 3.51, "DD-PBE0": 3.58, "HISS": 3.99, "HSE06, relaxed": 3.51}, "a_lower_form_one_hop_away": {"hop": "the vacancy moves", "barrier_in_r²SCAN_eV": 1.78, "formation_energy_eV": {"r²SCAN": 2.9, "HSE06": 2.7, "DD-PBE0": 2.76, "HISS": 3.12, "HSE06, relaxed": 2.7}}}], "level_(+2/0)_from_the_conduction_edge_eV": {"r²SCAN": 0.22, "HSE06": -0.03, "DD-PBE0": -0.43, "HISS": -0.39, "HSE06, relaxed": -0.05}, "that_level_with_the_lower_forms_one_hop_away_eV": {"r²SCAN": 0.19, "HSE06": -0.12, "DD-PBE0": -0.52, "HISS": -0.51, "HSE06, relaxed": -0.15}, "stable_charge_at_the_conduction_edge,_before_any_hop": {"r²SCAN": "+2", "HSE06": "0", "DD-PBE0": "0", "HISS": "0", "HSE06, relaxed": "0"}, "those_methods_agree_on_it": false, "levels_with_every_charge_at_the_chosen_site_eV": {"(+2/+1)": {"r²SCAN": 0.47, "HSE06": 0.28, "DD-PBE0": -0.12, "HISS": -0.1, "HSE06, relaxed": 0.29}, "(+1/0)": {"r²SCAN": -0.03, "HSE06": -0.33, "DD-PBE0": -0.74, "HISS": -0.68, "HSE06, relaxed": -0.38}}, "correlation_energy_U_there,_the_second_electron's_level_less_the_first's_eV": {"r²SCAN": -0.5, "HSE06": -0.61, "DD-PBE0": -0.62, "HISS": -0.58, "HSE06, relaxed": -0.67}, "notes": ["At charge +2, the film doesn't go back once the defect is undone, but in r²SCAN stays 0.10 eV over where it began.", "At charge +1, in r²SCAN, the highest filled level lies over the conduction edge or within 0.6 eV of it, so in a larger cell the band may take its electrons."], "note_on_the_runs": "A run of rough relaxations has up to four, with the time of all and the steps of the longest.", "run_times": ["rough r²SCAN relaxations of a search, in our DFT code, 18 runs (167 to 168 atoms): 65 to 944 s each on 4 vCPUs (AMD EPYC, Intel Xeon).", "relaxations with a learned potential, and not DFT, 2 runs (167 atoms): 6 s each on one shared H100.", "rough r²SCAN relaxations of a search, in our DFT code, 18 runs (167 to 168 atoms): 67 to 659 s each on 8 vCPUs (AMD EPYC, Intel Xeon).", "r²SCAN relaxation and single point, in our DFT code, 6 runs (167 to 168 atoms): 148 to 476 s each on 8 vCPUs (AMD EPYC).", "single points in HSE06, DD-PBE0, HISS, with the search for lower states, in our DFT code, 3 runs (167 atoms): 37 to 143 s each on one H200.", "HSE06 relaxation and single point, in our DFT code, 4 runs (167 to 168 atoms): 21 to 64 s each on one H200.", "the molecule O₂ in each method, in our DFT code (2 atoms): 231 s on 8 vCPUs (AMD EPYC).", "r²SCAN force constants by finite differences, in our DFT code (168 atoms): 266 s on 8 vCPUs (AMD EPYC).", "single points in HSE06, DD-PBE0, HISS, with the search for lower states, in our DFT code (168 atoms): 45 s on one H100.", "single points in r²SCAN, HSE06, DD-PBE0, HISS, with the search for lower states, in our DFT code (168 atoms): 114 s on one H200.", "single points in HSE06, with the search for lower states, in our DFT code (168 atoms): 34 s on one H200."]}